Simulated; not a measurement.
{"formula": "Ag2InAlTe4", "space_group": "I-4", "property": "point defect", "of": {"defect": "In on Ag's site", "site": ["Ag", "2a", 0, 0, 0]}, "method": {"name": "r²SCAN+rVV10 supercell at one k-point, searched from several starting structures in PBEsol, corrected for its size, and set against HSE06's band edges", "program": "VASP 6.6.1, with our DFT code for the band edges and the permittivity, and pydefect 0.10.1 for the correction", "known_error": "This sort of defect wasn't checked systematically, but donors' levels deeper than 0.1 eV were 0.4 eV from measured ones on average, and anion vacancies' 0.6 eV; formation energies were 0.5 eV off for Schottky and Frenkel pairs, nearly all in halides, and a like calculation of neutral oxygen vacancies was 0.8 eV off."}, "notes": ["Charges from +2 to −2 were calculated, in a supercell of 48 atoms whose images lie 11.9 Å apart. There, at one mean-value k-point, away from Γ, VASP relaxed 17 defect structures with PBEsol, and then, with r²SCAN+rVV10, the best at each charge that the defect held. A relaxation stops, often at its first step in the second functional, once it is predicted to gain under 4 meV more in the first or 8 meV in the second, and that gain is counted. One that runs out of steps may have up to 50 meV left. The size correction (after Kumagai and Oba) uses a static permittivity of 10.6 to 10.9 by axis. Of two sites it is on the one that is lowest at a charge of +2, by 0.04 eV in PBEsol. Its other charges were started only there, and on another site its levels may differ.", "The remaining notes are on the crystal's structure and ground state.", "r²SCAN+rVV10 puts Cu's and Ag's filled d levels too high, so such a compound's gap is typically 0.6 to 1.1 eV too narrow, and can close.", "With spin–orbit coupling a gap in r²SCAN+rVV10 is usually too narrow, so it needn't be nearer the real one than the gap without."], "caution": "Some of these results are doubtful; see the notes after them.", "values": {"host_band_gap_eV": 1.52, "stable_charges": null, "transition_levels": [{"charges": "+2/+1", "above_valence_band_eV": null, "below_conduction_band_eV": null}, {"charges": "+1/0", "above_valence_band_eV": null, "below_conduction_band_eV": null}], "formation_energy_with_fermi_level_at_valence_band_top_eV": {"+2": -0.51, "+1": null, "0": 1.27, "-1": 3.08, "-2": 4.69}, "formation_energy_with_fermi_level_in_mid_gap_eV": null, "growth_for_these_energies": {"favours_the_defect": "most", "chemical_potentials_from_elements_at_0_K_eV": {"In": -0.45, "Ag": 0.0}, "in_equilibrium_with": ["solid AgAlTe₂ from the Materials Project", "solid InTe (structure by analogy)"]}, "opposite_growth": {"chemical_potentials_from_elements_at_0_K_eV": {"In": -1.18, "Ag": -0.12}, "in_equilibrium_with": ["elemental Te", "solid AgAlTe₂ from the Materials Project", "solid Ag₂Te from the Materials Project"], "adds_to_formation_energy_eV": 0.6}, "unpaired_electrons": {"+2": 0, "+1": 1, "0": 0}}, "structure": {"cell": {"a": 6.407, "c": 12.401}, "sites": [["Ag", "2a", 0, 0, 0], ["Ag", "2c", 0, 0.5, 0.25], ["In", "2b", 0, 0, 0.5], ["Al", "2d", 0, 0.5, 0.75], ["Te", "8g", 0.2374, 0.2584, 0.8693]], "relaxed_in": "r²SCAN+rVV10", "starting_structure": "a calculated one, made by putting other elements into a structure from the Materials Project or the Crystallography Open Database and relaxing it with the learned potential PET-OMat"}, "ground_state": {"method": "r²SCAN+rVV10", "program": "our DFT code", "energy_above_hull_meV_per_atom": 0, "magnetic_order": "none"}, "notes_on_the_results": {"notes": ["Aligned by the mean electrostatic potential, HSE06's valence-band top lies 0.29 eV below r²SCAN+rVV10's, and its conduction-band bottom 0.15 eV above r²SCAN+rVV10's, whose gap is 1.08 eV with the supercell's settings. These values leave out spin–orbit coupling, which narrows the ground state's gap by 0.18 eV. Unless it is said below, a deep level stays put while those edges move, so its depth changes by that edge's shift.", "The charges' crossing (+2/0) lies 0.89 eV above the valence-band top. No negative state was found to be stable in the gap (though the crossing (0/−1) lies only 0.29 eV inside the conduction band).", "At a charge of +2, it has 4 Te at 2.81 Å, where Ag had 4 Te at 2.77 Å. At a charge of 0, it has 4 Te at 2.97 to 3.54 Å, 1 Ag at 2.98 Å, 1 Al at 3.17 Å and 1 In at 3.29 Å, where Ag had 4 Te at 2.77 Å (of which 1 Te is now 4.37 Å away), and lies 2.0 Å off the site. At a charge of +1 the defect has the localised electron. 33% of its orbital is on one In, with 46% in all on four Te nearby. The In's 4 bonds to Te, of 2.81 Å, lengthen by 0.15 Å.", "At a charge of −2 it or the atoms near it can rearrange, but the best such structure that was found misses being stable by 0.37 eV where it comes nearest: it has 1 In at 3.00 Å, 4 Te at 3.01 to 3.42 Å, 1 Ag at 3.05 Å and 1 Al at 3.43 Å, where Ag had 4 Te at 2.77 Å (of which 1 Te is now 4.39 Å away), and lies 2.1 Å off the site, and one Te atom has moved 1.0 Å off its site.", "The following capture's numbers are only for information, and aren't settled, since the energy of one of its two charges isn't. At a charge of +1 the defect can capture a hole from the valence-band top, which frees 0.89 eV. The atoms then move, by 4.0 amu^½ Å in mass-weighted distance, and give 0.29 eV to phonons, so the emission peaks at 0.59 eV. Of that relaxation, 0.04 eV is the correction for the cell's size, mostly for the ions' polarisation beyond it. The motion and its forces are only those within the cell. By the forces that set off that motion, the phonons' mean energy is 18 meV, and so the Huang–Rhys factor is 17. That makes the band 0.17 eV wide at half its height in the cold, and 0.29 eV at 300 K. The two states' parabolas cross 0.30 eV up, which is the classical barrier to capture without light. Any error in HSE06's gap passes into these energies.", "At a charge of +1 the electron is loosely trapped. In our tests such ones came out up to 1.1 eV deeper than in HSE06, so that charge's energy and levels aren't settled. That charge may be the lowest in mid-gap, so the energy there isn't settled.", "These numbers aren't settled, and are only for information. The charges that came out stable are +2, +1 and 0. With the Fermi level at the valence-band top, the formation energy came out at 0.38 eV at a charge of +1. A localised carrier's energy is from an orbital of the distorted cell without it, and moves with its band edge from r²SCAN to HSE06. Counted from the valence-band top, the runs put the level (+2/+1) at 0.89 eV and the level (+1/0) at 0.89 eV. In mid-gap the formation energy came out at 1.02 eV.", "With the Fermi level less than 0.25 eV above the valence-band top its energy is below zero, so it would form until it had pushed the Fermi level back.", "At a charge of 0 it has moved so far that it is really an interstitial beside a vacancy. Places off the site weren't searched at a charge of +2, and so small an ion may lie lower at one. Only the nearest neighbours are listed, so longer bonds may be left out."]}, "run_times": {"this_property": ["Our DFT code, r²SCAN single point, 2 runs (8 atoms): 15 s (36 k-points) and 30 s (144 k-points) on 4 vCPUs (Intel Xeon).", "Our DFT code, r²SCAN single point with band energies, 3 runs (8 atoms): from 8 s (36 k-points, bands at 3 k-points) to 37 s (36 k-points, bands at 49 k-points) on 4 vCPUs, summing to 64 s.", "Our DFT code, HSE06 single point with band energies (8 atoms, 75 k-points, bands at 3 k-points): 99 s on 16 vCPUs (AMD EPYC).", "Our DFT code, r²SCAN DFPT Γ-point phonons, permittivity and Born charges with their ground state (8 atoms, 5×5×5 k-mesh, 7×7×7 k-mesh for the density and further k-points of its own for the field's response): 2.3 min on 16 vCPUs (AMD EPYC).", "pydefect, finite-size charge corrections, 23 runs: 2 to 4 s each on 4 vCPUs (AMD EPYC), summing to 64 s.", "Its runs, timed or not, include those on the perfect crystal, and any on an element, but not those behind its hull of competing phases."]}}